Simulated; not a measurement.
{"formula": "HgNp2Br8", "space_group": "C2/m", "property": "magnetic ground state among collinear orders", "method": {"name": "r²SCAN+rVV10", "program": "dft", "known_error": "On compounds of Ce, Yb and the actinides in our tests, it told rightly whether a magnet has a net moment or is an antiferromagnet in 29 of 41, and gave moments to 30 of 43 that have no magnetic order."}, "notes": ["The moments are spins alone, and a site's is that within a sphere whose radius is about 0.4 of its atom's shortest bond.", "A label such as Br1 counts that element's sites, in the structure's order.", "The values with spin–orbit coupling rest on a further run, with no atom moved and the spins started along c. All the others leave it out. A small change in an actinide's spin doesn't show that the coupling matters little.", "A partly filled 5f shell has several states in r²SCAN, and a calculation can end in one that is up to 0.1 eV per atom above the lowest, with another gap and another ranking of the magnetic orders.", "The moments on neptunium are the spins alone, without the orbital moment, which opposes the spin and is usually as large or larger. The real moments on neptunium, and their order, may be quite different, or they may vanish.", "The fillings of the 5f orbitals in these states weren't compared, so some of the difference between them may not be a coupling of the spins.", "r²SCAN puts the filled 5f levels of neptunium too high and the empty ones too low, so the real gap may be much wider than r²SCAN's, as it was by 1.5 to 2 eV in our tests of three dioxides."], "caution": "Some of these results are doubtful; see the notes after them.", "structure": {"cell": {"a": 11.599, "b": 8.763, "c": 8.597, "beta": 120.23}, "sites": [["Hg", "2a", 0, 0, 0], ["Np", "4i", 0.189, 0, 0.4543], ["Br", "4i", 0.1191, 0, 0.7255], ["Br", "4i", 0.3244, 0, 0.2786], ["Br", "8j", 0.1034, 0.2994, 0.2956]], "relaxed_in": "r²SCAN+rVV10", "starting_structure": "a calculated one from the Alexandria database"}, "values": {"magnetic_order": "antiferromagnetic", "kind_of_order_is_decided_in_this_method": true, "net_moment_μB_per_formula_unit": 0.0, "site_moments_μB": {"Np": [2.99, -2.99], "Br1": [0.03, -0.03], "Br2": [0.06, -0.06], "Br3": [0.03, -0.03]}, "with_spin_orbit": {"sizes_of_spin_moments_μB": {"Np": 2.84}}, "without_it_on_the_same_k_points": {"sizes_of_spin_moments_μB": {"Np": 2.99}}, "list_of_orders": [{"order": "the ground state's order (spins opposed in none of the Np–Np pairs at 4.57 Å, all at 4.76 Å and none at 6.75 Å)", "energy_meV_per_magnetic_atom": -42}, {"order": "spins opposed in none of the Np–Np pairs at 4.57 Å, all at 4.76 Å and all at 6.75 Å", "energy_meV_per_magnetic_atom": -42}, {"order": "spins opposed in half of the Np–Np pairs at 4.57 Å, none at 4.76 Å and all at 6.75 Å", "energy_meV_per_magnetic_atom": -41}, {"order": "spins opposed in half of the Np–Np pairs at 4.57 Å, all at 4.76 Å and none at 6.75 Å", "energy_meV_per_magnetic_atom": -40}, {"order": "spins opposed in all of the Np–Np pairs at 4.57 Å, none at 4.76 Å and all at 6.75 Å", "energy_meV_per_magnetic_atom": -38}, {"order": "parallel spins", "energy_meV_per_magnetic_atom": 0}]}, "ground_state": {"method": "r²SCAN+rVV10", "program": "dft", "energy_above_hull_meV_per_atom": 168}, "notes_on_the_results": {"notes": ["By their coarse meshes of k-points, the list's energies can be several meV off.", "The crystal's relaxation moved far from the starting structure.", "The crystal's strongest bonds, judged by their lengths, formed layers before its relaxation, and now form a three-dimensional network.", "Spins are parallel out to 4.55 Å, and opposed in all of the Np–Np pairs at 4.83 Å and in none at 6.76 Å.", "This is the lowest state found from 18 collinear starts. The list's distances and energies, per Np, are from rougher runs with fewer k-points, on the structure relaxed from parallel spins. With the two compared states relaxed and with the full k-points, this state lies 55 meV per Np below parallel spins. The list leaves out further states, from −39 up."]}}